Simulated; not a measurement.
{"formula": "KNa2Ni2O4", "space_group": "P2_1/c", "property": "refractive index and optical absorption", "method": {"name": "r²SCAN+U by independent particles, moved to HSE06's gap, without excitons, local fields, phonons or spin–orbit coupling", "program": "dft", "known_error": "We have no test on magnets, and in our tests on 54 other crystals with direct gaps over 1.2 eV, it missed the refractive index measured below the gap by 3% on average."}, "notes": ["The onsets share the error of HSE06's gap. In our tests on 44 magnetic insulators of 3d metals, HSE06 missed the measured gap, mostly an edge of absorption, by 0.7 eV on average, and was usually too wide.", "Coordinates of k are in the reciprocal axes of the conventional cell.", "The remaining notes are on the crystal's structure and ground state.", "In our tests on oxides, the gap in r²SCAN with a U missed measured ones by 0.5 eV on average, and was about as often too wide as too narrow.", "r²SCAN+U can choose the wrong magnetic order, or give one to a crystal that really has none."], "caution": "Some of these results are doubtful; see the notes after them.", "structure": {"cell": {"a": 5.7, "b": 10.695, "c": 9.013, "beta": 114.81}, "sites": [["K", "4e", 0.1737, 0.1105, 0.4574], ["Na", "4e", 0.1127, 0.7007, 0.3753], ["Na", "4e", 0.1144, 0.0792, 0.8946], ["Ni", "4e", 0.4573, 0.5833, 0.6976], ["Ni", "4e", 0.4934, 0.6658, 0.2391], ["O", "4e", 0.2247, 0.7169, 0.6589], ["O", "4e", 0.2364, 0.0509, 0.1786], ["O", "4e", 0.2947, 0.5417, 0.2516], ["O", "4e", 0.3048, 0.2108, 0.7716]], "relaxed_in": "r²SCAN+U (U = 2.4 eV on Ni)", "starting_structure": "a calculated one from the Materials Project"}, "values": {"refractive_index_at_long_wavelengths": 1.97, "electronic_permittivity": 3.9, "refractive_index_at_589_nm": 2.38, "refractive_index_at_589_nm_by_polarisation": {"nearly perpendicular to the ab plane": 1.8, "at 6° from a": 2.03, "along b": 3.09}, "birefringence_at_long_wavelengths": 0.547, "birefringence_at_589_nm": 1.298, "abbe_number": null, "onset_of_direct_absorption_at_1_per_μm_eV": 2.26, "onset_above_band_gap_eV": 0.02, "onset_of_direct_absorption_at_10_per_μm_eV": 2.29, "direct_absorption_at_589_nm_per_μm": 0, "efficiency_of_an_ideal_solar_cell_0.5_μm_thick_by_direct_absorption_percent": 16.2}, "ground_state": {"method": "r²SCAN+U", "program": "dft", "energy_above_hull_meV_per_atom": 12, "magnetic_order": "ferromagnetic", "kind_of_order_is_decided_in_this_method": false}, "notes_on_the_results": {"notes": ["Every transition is moved up by 1.23 eV, which makes the least direct gap 2.26 eV, as in HSE06. That is also its band gap, to within 0.02 eV.", "The transition across r²SCAN+U's least direct gap, at a point near k = (0.39, 0.28, 0.21), is weak: its Kane energy 2|p|²/m is 0.01 eV, as a mean over polarisations. That is summed over the 2 transitions within about 0.03 eV of the lowest. No transition at that point up to 3.0 eV higher has a mean Kane energy of 1 eV. But absorption is strong just above that gap, so the transition across the least direct gap doesn't describe the edge.", "Some polarisation reaches 1 per μm at 2.26 eV, and at 3.05 eV all of them do, a spread of 0.79 eV. The first polarisation lies along b and the last at 5° from c, 90° apart. In between, the strongest absorption falls back to 0.57 per μm, at 2.85 eV.", "Up to 9 eV, the mean ε₂, smoothed by 0.1 eV, has 5 peaks, of which the lowest in energy and the most prominent are 4.6 at 2.4 eV, 6.2 at 5.9 eV, 2.9 at 7.1 eV and 2.9 at 8.1 eV.", "The mean index doesn't rise from 656 nm to 486, where it is 2.19 and 1.37, so it has no Abbe number.", "Sunlight (AM1.5G) offers 9.9 mA/cm² above the band gap of 2.24 eV, of which a film 500 nm thick on a mirror, with no reflection at its front, absorbs 9.1. With only the radiative loss of a perfect absorber with that gap, a film's efficiency would be 16.2%. That is as uncertain as the absorption near the edge.", "The shift exceeds the gap that it corrects, so the strength of the absorption near the edge is uncertain. Where that absorption is strong, the index is uncertain too, even at long wavelengths. In a magnet one shift for all transitions is crude, and those within an ion's own shell, which colour many such crystals, are missing.", "The remaining notes are on the crystal's structure and ground state.", "The magnetic order is undecided, since the lowest states are too close to rank with confidence."]}, "run_times": {"this_property": ["HSE06 single point with band energies (36 atoms, 20 k-points, bands at 11 k-points, spin-polarised): 2.5 min on 32 vCPUs (AMD EPYC).", "r²SCAN+U single point with independent-particle optics (36 atoms, 96 k-points, 48-point k-mesh for the optics, 323 bands, k·p interpolation between the k-points, spin-polarised): 2.7 min on 16 vCPUs (AMD EPYC).", "r²SCAN+U single point with independent-particle optics (36 atoms, 96 k-points, 1 k-point for the optics, 86 empty bands, spin-polarised): 5.0 min on 16 vCPUs (AMD EPYC).", "Together these used 3.4 vCPU-hours."]}}